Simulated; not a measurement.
{"formula": "C12H7BrCl2O3S", "space_group": "P-1", "property": "orbital make-up of the electronic states", "method": {"name": "r²SCAN+rVV10, with Löwdin's projections of the states", "program": "our DFT code", "known_error": "In our tests on 61 crystals, our DFT code and VASP agreed within 0.05 eV on a centre and 1 point on a share nine times in ten, but another choice of orbitals often changes a share by 10 to 60% of itself, and typically moves a centre by 0.1 eV, or by 0.3 for an early metal's d and 0.7 for a metal's p."}, "notes": ["Our DFT code projects the states on free atoms' orbitals, made orthogonal by Löwdin's method, and our own script averages over energy, so counts and shares are approximate.", "A shell's centre is the mean energy of the middle 80% of its filled states, over all its element's atoms, and its marks are the means around their 10% and 90% points. Its count includes its share of the bonds, so a formally empty shell has one too.", "Energies are from the valence-band top, and states are counted down to −12 eV. A shell may have gaps between its marks, so its centre is a mean and needn't be a level. Weight in a distant band can pull a mark far out, and the centre too.", "The shares of the highest filled and the lowest empty state are means over any states that are degenerate with them. Those within 0.3 eV can differ, since a flatter band nearby can outweigh that state.", "The rest of the states lies in shells that aren't named, such as most elements' outer s, or in no orbital, as between the atoms.", "These states are calculated without spin–orbit coupling, which would split Br 4p.", "The remaining notes are on the crystal's structure and ground state.", "In a crystal of molecules, the gap in r²SCAN+rVV10 was typically 35 to 45% narrower than by G₀W₀ in our tests."], "caution": "Some of these results are doubtful; see the notes after them.", "structure": {"cell": {"a": 7.178, "b": 8.354, "c": 10.984, "alpha": 95.35, "beta": 98.42, "gamma": 95.88}, "sites": [["C", "2i", 0.0009, 0.2246, 0.4715], ["C", "2i", 0.0283, 0.0937, 0.2729], ["C", "2i", 0.0813, 0.8329, 0.6491], ["C", "2i", 0.1884, 0.2086, 0.5172], ["C", "2i", 0.2166, 0.0786, 0.3181], ["C", "2i", 0.2294, 0.4611, 0.9575], ["C", "2i", 0.2296, 0.3028, 0.906], ["C", "2i", 0.2977, 0.135, 0.4395], ["C", "2i", 0.3064, 0.5123, 0.08], ["C", "2i", 0.3109, 0.1936, 0.9789], ["C", "2i", 0.3845, 0.4012, 0.1523], ["C", "2i", 0.3871, 0.2422, 0.1018], ["H", "2i", 0.0308, 0.9511, 0.8221], ["H", "2i", 0.1683, 0.2661, 0.8102], ["H", "2i", 0.2278, 0.8199, 0.6822], ["H", "2i", 0.2499, 0.2528, 0.6117], ["H", "2i", 0.305, 0.6362, 0.1182], ["H", "2i", 0.3176, 0.0702, 0.9413], ["H", "2i", 0.4444, 0.1227, 0.4736], ["O", "2i", 0.2305, 0.9009, 0.1134], ["O", "2i", 0.4786, 0.1368, 0.1741], ["O", "2i", 0.4972, 0.9083, 0.2873], ["S", "2i", 0.3534, 0.9858, 0.2192], ["Br", "2i", 0.1483, 0.6705, 0.4246], ["Cl", "2i", 0.1343, 0.5998, 0.8663], ["Cl", "2i", 0.4839, 0.4619, 0.3045]], "relaxed_in": "r²SCAN+rVV10", "starting_structure": "a measured one from the Crystallography Open Database"}, "values": {"filled_shells": {"C 2p": {"electrons_per_atom": 2.8, "centre_eV": -4.82, "lower_mark_eV": -9.6, "upper_mark_eV": -0.8}, "H 1s": {"electrons_per_atom": 0.7, "centre_eV": -5.82, "lower_mark_eV": -10.0, "upper_mark_eV": -3.3}, "O 2p": {"electrons_per_atom": 4.6, "centre_eV": -4.13, "lower_mark_eV": -8.1, "upper_mark_eV": -2.1}, "S 3p": {"electrons_per_atom": 1.5, "centre_eV": -7.51, "lower_mark_eV": -10.9, "upper_mark_eV": -4.0}, "Br 4p": {"electrons_per_atom": 5.0, "centre_eV": -2.07, "lower_mark_eV": -5.2, "upper_mark_eV": -0.6}, "Cl 3p": {"electrons_per_atom": 5.1, "centre_eV": -2.91, "lower_mark_eV": -6.3, "upper_mark_eV": -0.9}}, "shares_within_0.3_eV_of_the_valence_band_top_percent": {"C 2p": 61, "Cl 3p": 27, "Br 4p": 5, "O 2p": 5, "the rest": 2}, "shares_within_0.3_eV_of_the_conduction_band_bottom_percent": {"C 2p": 75, "S 3p": 7, "O 2p": 7, "Br 4p": 3, "Cl 3p": 1, "the rest": 8}, "shares_of_the_highest_filled_state_percent": {"C 2p": 58, "Cl 3p": 37, "O 2p": 3, "the rest": 2}, "shares_of_the_lowest_empty_state_percent": {"C 2p": 75, "S 3p": 8, "O 2p": 7, "Br 4p": 2, "Cl 3p": 1, "the rest": 8}}, "ground_state": {"method": "r²SCAN+rVV10", "program": "our DFT code", "energy_above_hull_meV_per_atom": 291, "magnetic_order": "none"}, "notes_on_the_results": {"notes": ["What a shell has below the lowest energy that is counted, as in the 2s bands of N, O and F, is left out, so its count can be short. That limit may run through a band here, so the marks and centres of S 3p may depend on it."]}, "run_times": {"this_property": ["Our DFT code, r²SCAN+rVV10 single point with density of states (52 atoms, 36 k-points, 336-point k-mesh for the density of states): 4.2 min on 16 vCPUs (Intel Xeon)."]}}